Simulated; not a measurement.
{"formula": "Ca3Pd2Sn4", "space_group": "C2/m", "property": "Bader charges", "method": {"name": "r²SCAN, with Bader's analysis of the density", "program": "our DFT code", "known_error": "In our tests on over 100 crystals, our DFT code's and VASP's mean charges of an element differed by 0.01 e in the median, and by about 0.3 e at most, in perchlorates, where our DFT code's match a calculation with all the electrons."}, "notes": ["Sites are numbered by element in the order of the structure's list, and are given only where an element's atoms differ by 0.05 e or more.", "A Bader charge is not an oxidation state: in a salt it's usually smaller, and in an alloy it also counts how the atoms share the space.", "Our own script averages the atoms' charges, and gives any maximum of the density on a bond between two like atoms of a non-metal or metalloid to those atoms.", "Electrons between the atoms, as in an electride, count as an atom's unless the density has a maximum there.", "The values leave out spin–orbit coupling."], "values": {"mean_charges_e": {"Ca": 1.4, "Pd": -1.0, "Sn": -0.54}, "charges_of_unlike_sites_e": {"Sn1": -0.31, "Sn2": -0.78}, "mean_basin_volumes_Å3": {"Ca": 15.1, "Pd": 25.9, "Sn": 32.6}}, "structure": {"cell": {"a": 11.105, "b": 4.765, "c": 8.998, "beta": 107.33}, "sites": [["Ca", "2a", 0, 0, 0], ["Ca", "4i", 0.3743, 0, 0.3131], ["Pd", "4i", 0.3282, 0, 0.6537], ["Sn", "4i", 0.1008, 0, 0.4138], ["Sn", "4i", 0.2847, 0, 0.9252]], "relaxed_in": "r²SCAN", "starting_structure": "a calculated one from the Alexandria database"}, "ground_state": {"method": "r²SCAN", "program": "our DFT code", "energy_above_hull_meV_per_atom": 25, "magnetic_order": "none"}, "run_times": {"this_property": ["Our DFT code, r²SCAN single point with Bader charges (9 atoms, 450 k-points): 15 s on 16 vCPUs (AMD EPYC)."]}}